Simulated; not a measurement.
{"formula": "CuAuS4", "space_group": "P2/c", "property": "Bader charges", "method": {"name": "r²SCAN, with Bader's analysis of the density", "program": "our DFT code", "known_error": "In our tests on over 100 crystals, our DFT code's and VASP's mean charges of an element differed by 0.01 e in the median, and by about 0.3 e at most, in perchlorates, where our DFT code's match a calculation with all the electrons."}, "notes": ["A Bader charge is not an oxidation state: in a salt it's usually smaller, and in an alloy it also counts how the atoms share the space.", "Our own script averages the atoms' charges, and gives any maximum of the density on a bond between two like atoms of a non-metal or metalloid to those atoms.", "The values leave out spin–orbit coupling.", "The remaining notes are on the crystal's structure and ground state.", "r²SCAN puts Cu's and Ag's filled d levels too high, so such a compound's gap is typically 0.6 to 1.1 eV too narrow, and can close."], "structure": {"cell": {"a": 7.634, "b": 4.256, "c": 8.41, "beta": 123.22}, "sites": [["Cu", "2e", 0, 0.0489, 0.25], ["Au", "2b", 0.5, 0.5, 0], ["S", "4g", 0.1952, 0.3904, 0.1919], ["S", "4g", 0.2803, 0.1353, 0.0341]], "relaxed_in": "r²SCAN", "starting_structure": "a calculated one from the Alexandria database"}, "values": {"mean_charges_e": {"Cu": 0.59, "Au": 0.39, "S": -0.24}, "mean_basin_volumes_Å3": {"Cu": 13.1, "Au": 20.6, "S": 20.1}}, "ground_state": {"method": "r²SCAN", "program": "our DFT code", "energy_above_hull_meV_per_atom": 37, "magnetic_order": "none"}, "run_times": {"this_property": ["Our DFT code, r²SCAN single point with Bader charges (12 atoms, 168 k-points): 24 s on 4 vCPUs (AMD EPYC)."]}}